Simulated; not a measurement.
{"formula": "Fe2N", "space_group": "P-31m", "property": "dilute substitutional solute", "of": {"solute": "Ni"}, "method": {"name": "r²SCAN supercell, relaxed in a fixed cell and corrected for its strain", "program": "dft", "known_error": "In pure non-magnetic metals, plain r²SCAN missed 22 measured heats of solution by 0.13 eV on average and up to 0.5, 32 changes of volume by 0.6 Å³ and up to 3.8, with transition metals' the worst, and 18 bindings with a vacancy by 0.07 eV and up to 0.2, and all three heats at saturation were 0.3 to 0.7 eV too high; no compound was checked; no magnet was checked in this functional."}, "notes": ["One atom of Ni took the place of one of Fe or N in a ferrimagnetic supercell of 72 atoms that repeats every 9.5 Å, and the atoms were relaxed in the fixed cell. Each of four unlike sites was calculated.", "An element's sites are numbered in the order in which the structure lists them.", "The remaining notes are on the crystal's structure and ground state.", "r²SCAN can give a metal moments that are too large, or that the real one lacks, and can choose the wrong order."], "caution": "The crystal's structure or ground state is in some doubt; see the notes after the results.", "structure": {"cell": {"a": 4.902, "c": 4.362}, "sites": [["Fe", "6k", 0.3426, 0, 0.2384], ["N", "1a", 0, 0, 0], ["N", "2d", "1/3", "2/3", 0.5]], "relaxed_in": "r²SCAN", "starting_structure": "a calculated one from the Materials Project"}, "values": {"replaces": "Fe", "heat_of_solution_from_its_element_eV": 0.12, "chemical_potential_of_the_replaced_atom_for_that_heat_from_its_element_eV": -0.04, "heat_of_solution_at_saturation_eV": 0.3, "change_of_volume_Å3_per_solute_atom": 0.7, "solute_moment_μB": 0.3}, "ground_state": {"method": "r²SCAN", "program": "dft", "energy_above_hull_meV_per_atom": 108, "magnetic_order": "ferrimagnetic", "kind_of_order_is_decided_in_this_method": false}, "notes_on_the_results": {"notes": ["Its heat of solution on Fe is 0.12 eV, counted from ferromagnetic fcc Ni (space group Fm-3m). By these energies the host lies above a mixture of other phases, and so can't grow in equilibrium. The conditions that those would set stand in for its growth, with a chemical potential, counted from the element at 0 K, of −0.04 eV for Fe. Those conditions are richer in its gas than 1 bar at 1000 K, so that limit isn't kept here. The heat would be 0.13 eV on Fe, 2.08 eV on N1 and 2.29 eV on N2. At saturation the heat on Fe is 0.30 eV, with chemical potentials, counted from the elements at 0 K, of −0.17 eV for Ni and −0.04 eV for Fe, in equilibrium with solid Fe₈N from the Materials Project, solid FeN from the Materials Project and solid FeNi from the Materials Project. The higher the heat at saturation, the less dissolves. The host lies 108 meV per atom above its competing phases of other formulas, and is taken as level with them for the chemical potentials, which is a convention: setting them by the host and some of those phases could move a heat by many times that much.", "With the Ni on Fe, relaxing moves the nearest atoms: 3 N by 0.05 Å outwards on average. The Ni ends 0.13 Å off the site, and as nearest neighbours has 3 N at 1.96 to 1.99 Å. By the cell's stress and the host's bulk modulus, each atom of Ni would swell the crystal by 0.7 Å³, or 6% of a mean atom's volume. The Ni has a moment of 0.32 μB, along the host's. It changes the crystal's net moment by +3.74 μB.", "On Fe the Ni would change the volume by −0.9 Å³, has a moment of 0.11 μB along the host's, and has 3 N at 1.97 to 2.01 Å. On N1 it would change the volume by +9.8 Å³, ends 0.74 Å off the site, has a moment of 0.37 μB along the host's, and has 6 Fe at 2.15 to 2.46 Å. On N2 it would change the volume by +11.6 Å³, ends 0.54 Å off the site, has a moment of 0.57 μB along the host's, and has 6 Fe at 2.13 to 2.46 Å.", "No site between the atoms was calculated. Each cell was relaxed again after the Ni had been pushed 0.3 Å off its place, so that no symmetry could hold it. That lowered the cell's energy by 0.34 eV for the lone Ni on N1 and 0.05 eV for the lone Ni on N2, and the results above are for those forms. A lower form may still have been missed. Zero-point motion and the entropy of vibrations are left out.", "The remaining notes are on the crystal's structure and ground state.", "The magnetic order is undecided, since the lowest states are too close to rank with confidence.", "In its magnetic order, a distortion strains the crystal by up to 2.9% and shifts atoms by up to 0.07 Å, which is averaged out in the structure that is given."]}, "run_times": {"this_property": ["Choice of a supercell: 3 s on 16 vCPUs (AMD EPYC).", "r²SCAN single point, 21 runs (spin-polarised): from 16 s (9 atoms, 1,536 k-points) to 25 min (72 atoms, 192 k-points) on 16 vCPUs, summing to 94 min.", "r²SCAN relaxation in a fixed cell, 14 runs (72 atoms, 3×3×3 k-mesh, spin-polarised): from 58 s (6 steps) to 8.7 min (5 steps) on 16 vCPUs, summing to 59 min.", "Together these used 41 vCPU-hours.", "Its runs, timed or not, include those on the perfect crystal, but not any shared ones behind its elements' energies and its competing phases."]}}